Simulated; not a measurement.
{"formula": "Ca5(BO3)3F", "space_group": "Cm", "property": "relaxed structure and ground state", "method": {"name": "BEEF-vdW", "program": "VASP 6.6.1", "in_general": "The crystal is relaxed with density functional theory in VASP, a plane-wave PAW code, using BEEF-vdW, a nonlocal van der Waals functional that was trained on molecules, solids and surfaces, with spin. DFT starts from a learned potential's guess (PET-MAD or PET-OMat) where that lies near the starting structure, and from the starting structure too where the guess goes far. A few collinear magnetic orders are tried wherever a moment survives, and the relaxation keeps the starting symmetry unless such an order lowers it. All this is at 0 K, for perfectly ordered crystals, without zero-point energy, spin–orbit coupling or a Hubbard U. VASP gives the energies, forces and stresses, and our own optimiser moves the atoms and the cell, with the stress corrected for the finite cutoff."}, "structure": {"cell": {"a": 8.217, "b": 16.295, "c": 3.585, "beta": 100.8}, "sites": [["Ca", "2a", 0, 0, 0], ["Ca", "4b", 0.1082, 0.3816, 0.287], ["Ca", "4b", 0.2311, 0.1779, 0.631], ["B", "2a", 0.3516, 0, 0.6712], ["B", "4b", 0.4148, 0.3036, 0.0415], ["O", "2a", 0.1801, 0, 0.5856], ["O", "4b", 0.0517, 0.1459, 0.0563], ["O", "4b", 0.2601, 0.3265, 0.8412], ["O", "4b", 0.4273, 0.2279, 0.2237], ["O", "4b", 0.4373, 0.0738, 0.7147], ["F", "2a", 0.7918, 0, 0.3854]], "relaxed_in": "BEEF-vdW", "starting_structure": "a measured one from the Crystallography Open Database", "before_relaxation": {"space_group": "Cm", "cell": {"a": 8.129, "b": 16.051, "c": 3.539, "beta": 100.94}, "sites": [["Ca", "2a", 0, 0, 0], ["Ca", "4b", 0.1125, 0.3825, 0.2958], ["Ca", "4b", 0.2343, 0.1782, 0.6337], ["B", "2a", 0.3556, 0, 0.674], ["B", "4b", 0.42, 0.3043, 0.047], ["O", "2a", 0.1826, 0, 0.581], ["O", "4b", 0.0566, 0.1439, 0.055], ["O", "4b", 0.263, 0.3278, 0.843], ["O", "4b", 0.4359, 0.2293, 0.235], ["O", "4b", 0.444, 0.0737, 0.722], ["F", "2a", 0.7952, 0, 0.388]]}}, "values": {"volume_Å3_per_atom": 13.1, "density_g_per_cm3": 2.79, "formation_energy_eV_per_atom": -3.065, "band_gap_eV": 4.47, "least_direct_gap_eV": 4.47, "magnetic_order": "none"}, "measured": ["Measured at an unlisted temperature: a = 8.129 Å, b = 16.051 Å, c = 3.539 Å and β = 100.94° (Acta Crystallographica C 45, 1861, 1989; COD 2018872). The relaxed volume is 4.0% larger. In the measured cell, the relaxed fractional coordinates put every atom within 0.05 Å of its measured place."], "notes_on_the_results": {"notes": ["Relaxed Ca₅(BO₃)₃F: space group Cm, 18 atoms in the primitive cell, 13.10 Å³ per atom, 2.79 g/cm³", "Neighbours: Ca1 has 4 O (1 at 2.29, 1 at 2.33 and 2 at 2.42 Å) and 2 F at 2.39 and 2.52 Å [CaO₄F₂ octahedron, angles 81 to 102°]. Ca2 has 5 O at 2.31 to 2.38 Å and 1 F at 2.43 Å [CaO₅F octahedron, angles 80 to 99°]. Ca3 has 8 O (6 at 2.36 to 2.55 and 2 at 2.93 to 3.06 Å). B1 and B2 have 3 O at 1.38 to 1.39 Å. O1 has 1 B at 1.38 Å and 4 Ca (1 at 2.29, 1 at 2.33 and 2 at 2.93 Å). O2, O3 and O5 have 1 B at 1.39 Å and 3 Ca at 2.32 to 2.53 Å. O4 has 1 B at 1.39 Å and 4 Ca (3 at 2.31 to 2.55 and 1 at 3.06 Å). F has 4 Ca (1 at 2.39, 2 at 2.43 and 1 at 2.52 Å). The shortest Ca–B distance is 2.79 Å and Ca–Ca 3.58 Å.", "Formation energy: −3.065 eV per atom, from fcc Ca (space group Fm-3m), α-rhombohedral B (space group R-3m), O₂ molecules and F₂ molecules.", "Magnetism: no moments survive from a start with parallel spins.", "Band gap (BEEF-vdW): 4.47 eV, direct, at Γ."]}, "run_times": {"this_calculation": ["VASP, BEEF-vdW single point, 2 runs (18 atoms): 42 s (20 k-points, spin-polarised, light settings) and 91 s (84 k-points) on 32 vCPUs (AMD EPYC).", "The learned potential PET-OMat, finite-difference Hessian to precondition DFT's relaxation (18 atoms): 13 s on 4 vCPUs (AMD EPYC).", "VASP, BEEF-vdW relaxation (18 atoms, 20 k-points, 3 steps): 2.0 min on 32 vCPUs (AMD EPYC).", "VASP, BEEF-vdW single point with band energies (18 atoms, 48 k-points, bands at 99 k-points): 2.3 min on 32 vCPUs (AMD EPYC).", "Together these used 3.5 vCPU-hours."]}}